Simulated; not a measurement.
{"material": "amorphous Ti₀.₉Si₀.₁O₂ on Si₃Ge", "family": "amorphous insulators on silicon, germanium and other cubic channels", "design": {"channel": "Si3Ge", "host": "Ti", "guest": "Si", "share": 0.1, "nitrogen": 0}, "what": "one cell of amorphous Ti₀.₉Si₀.₁O₂", "formula": "Ti32O72Si4", "method": "Quenched from the melt with the learned potential PET-MAD, which also gave the vibrations, and relaxed with its cell in r²SCAN (our DFT code). The gap with vibrations is from one snapshot, so its difference from the gap at rest is noisy. A gap is at Γ. It passes over one filled level for every 20 anions, and up to as many empty ones that are spread over fewer than ten atoms. The number of empty levels that are passed over is 2 in r²SCAN, 0 in HSE06, and in dielectric-dependent PBE0 0 at rest and 4 in the snapshot. So those four gaps may not all end on the same level. With no empty level passed over in each, and the same filled ones, the gaps would be 3.14, 4.35, 5.05 and 4.81 eV. Our DFT code is version 0.2.0, and VASP is version 6.6.1, in our patched build r10. PET-MAD gives forces in two ways, as the gradient of its energy and by a quicker direct prediction, which needn't agree with it. This cell was quenched with the gradient, and the glasses in the method's own check against measurements with the direct forces. The optical permittivity is from r²SCAN in VASP.", "check_against_measurements": {"summary": "This method failed its check, against internal photoemission from one group on 12 channels and photoemission from seven groups on silicon. Between channels, a change in the insulator's conduction edge over the channel's valence edge was 0.68 eV off (root mean square), where 0.5 was allowed and predicting no change gives 0.70. A change of insulator was 0.69 eV off for electrons, against 0.64, and 0.87 for holes, against 0.92. Without silica, both were about twice as far off as predicting no change. Against internal photoemission, the conduction edges of insulators other than silica lay 0.5 eV too low on silicon, on average, and 0.5 eV too high on germanium. Barriers for holes were 0.7 eV too high on average, and Al₂O₃'s and HfO₂'s on silicon 0.9 to 2.3 eV too high. Nine of the alloy channels weren't compared, SiGe among them. The channel's gap, which the barrier for electrons subtracts, is unchecked, as are the density, the permittivity and the bonds.", "properties": {}}, "caveats": ["By our own rule, a cell is partly crystallised if its cations' strongest Bragg peak is over half a perfect crystal's. Glassy ones have 0.15 to 0.4 of it, and some lie between.", "The hybrid's gaps of these glasses can miss those of real films by about 2 eV either way. Silica's is 9.9 eV against a measured 8.9 (Afanas'ev and Stesmans, 2000)."], "quench_ps": 14.1, "partly_crystallised": false, "density_g_cm3": 3.046, "optical_permittivity_zz": 4.129, "gap_ev": {"r2scan": 3.358, "hse06": 4.353, "dielectric_dependent_pbe0": 5.048, "dielectric_dependent_pbe0_with_vibrations": null}, "cations": {"Si": {"anions_around": 4.0, "median_bond_angstrom": 1.624}, "Ti": {"anions_around": 5.031, "median_bond_angstrom": 1.892}}, "largest_force_left_ev_angstrom": 0.05, "structure_from_learned_potential": {"lattice_angstrom": [[11.581, 0.0, 0.0], [0.0, 11.581, 0.0], [0.0, 0.0, 11.581]], "sites_fractional": [["O", 0.0222, 0.4262, 0.1563], ["O", 0.1066, 0.3108, 0.3339], ["Si", 0.3509, 0.1098, 0.809], ["O", 0.2919, 0.1232, 0.6822], ["O", 0.8419, 0.3712, 0.3094], ["O", 0.8454, 0.4468, 0.9259], ["O", 0.202, 0.2426, 0.1012], ["O", 0.7294, 0.0715, 0.4228], ["O", 0.4277, 0.127, 0.1121], ["Ti", 0.114, 0.6646, 0.3469], ["O", 0.616, 0.2484, 0.3611], ["Ti", 0.5111, 0.9977, 0.13], ["O", 0.5609, 0.0053, 0.3031], ["O", 0.6492, 0.7503, 0.0365], ["O", 0.9113, 0.2838, 0.7489], ["O", 0.2908, 0.5508, 0.837], ["O", 0.25, 0.3334, 0.5145], ["O", 0.0753, 0.3688, 0.9056], ["Ti", 0.6367, 0.6495, 0.4223], ["O", 0.3883, 0.3904, 0.0608], ["O", 0.7798, 0.2143, 0.9401], ["O", 0.0511, 0.5767, 0.7794], ["Ti", 0.503, 0.4914, 0.0865], ["Ti", 0.3543, 0.6886, 0.8109], ["Ti", 0.5735, 0.0928, 0.4297], ["Ti", 0.7948, 0.2476, 0.3809], ["O", 0.9288, 0.6314, 0.601], ["O", 0.4323, 0.848, 0.1854], ["Ti", 0.8588, 0.2004, 0.6343], ["O", 0.402, 0.7221, 0.6486], ["Ti", 0.6172, 0.0299, 0.7237], ["Ti", 0.2872, 0.0456, 0.5469], ["Ti", 0.7317, 0.0067, 0.2654], ["Si", 0.5681, 0.379, 0.3225], ["Ti", 0.8178, 0.137, 0.0638], ["O", 0.1543, 0.6617, 0.5932], ["O", 0.4886, 0.0859, 0.7933], ["O", 0.0166, 0.7597, 0.4288], ["O", 0.2792, 0.0074, 0.8744], ["Ti", 0.712, 0.4983, 0.8614], ["O", 0.1152, 0.6015, 0.008], ["O", 0.4636, 0.6533, 0.3634], ["Ti", 0.0791, 0.7179, 0.0998], ["Ti", 0.6428, 0.4315, 0.5816], ["O", 0.5042, 0.9224, 0.9943], ["O", 0.972, 0.0796, 0.6497], ["O", 0.5017, 0.361, 0.5826], ["Ti", 0.3934, 0.3044, 0.4854], ["Ti", 0.6683, 0.7773, 0.8738], ["O", 0.7905, 0.6971, 0.4393], ["Ti", 0.7568, 0.7232, 0.1582], ["O", 0.6836, 0.4173, 0.7354], ["O", 0.6286, 0.5847, 0.5766], ["Ti", 0.1964, 0.8771, 0.8876], ["O", 0.7424, 0.1159, 0.7023], ["O", 0.5893, 0.4115, 0.1899], ["O", 0.0121, 0.5274, 0.3823], ["O", 0.8092, 0.1491, 0.2356], ["Ti", 0.013, 0.9357, 0.658], ["Ti", 0.4595, 0.7714, 0.0308], ["O", 0.7898, 0.8757, 0.8745], ["O", 0.1027, 0.8596, 0.0172], ["O", 0.6543, 0.685, 0.2635], ["O", 0.1864, 0.0857, 0.4391], ["O", 0.1616, 0.9203, 0.5922], ["O", 0.3377, 0.2229, 0.8883], ["Ti", 0.0648, 0.167, 0.385], ["Ti", 0.5105, 0.8388, 0.6009], ["O", 0.59, 0.4926, 0.9608], ["O", 0.5003, 0.709, 0.8784], ["O", 0.636, 0.4698, 0.4038], ["O", 0.2035, 0.7159, 0.2093], ["O", 0.9528, 0.2357, 0.0559], ["Ti", 0.3679, 0.7222, 0.2759], ["O", 0.7585, 0.3026, 0.5391], ["Ti", 0.1392, 0.5086, 0.886], ["Si", 0.9038, 0.7355, 0.5096], ["O", 0.234, 0.788, 0.7625], ["Ti", 0.3437, 0.2434, 0.0431], ["O", 0.2246, 0.5444, 0.3814], ["Ti", 0.1392, 0.4338, 0.4421], ["O", 0.374, 0.913, 0.5469], ["O", 0.2628, 0.7638, 0.4127], ["O", 0.8123, 0.5739, 0.1578], ["O", 0.6003, 0.8673, 0.7405], ["Ti", 0.9227, 0.5039, 0.244], ["O", 0.5873, 0.7956, 0.4838], ["O", 0.9015, 0.0119, 0.0278], ["Ti", 0.9195, 0.3144, 0.9072], ["O", 0.9282, 0.194, 0.465], ["O", 0.0745, 0.4515, 0.5881], ["O", 0.9118, 0.7609, 0.0488], ["O", 0.0005, 0.6607, 0.2251], ["O", 0.0377, 0.1291, 0.2427], ["O", 0.4336, 0.6338, 0.1256], ["O", 0.7912, 0.8713, 0.2354], ["Si", 0.05, 0.5772, 0.6403], ["O", 0.5687, 0.0112, 0.5771], ["O", 0.4143, 0.1423, 0.4727], ["Ti", 0.9313, 0.8818, 0.9525], ["O", 0.8981, 0.8532, 0.5896], ["O", 0.4303, 0.3697, 0.347], ["O", 0.7327, 0.65, 0.8227], ["Ti", 0.0659, 0.2734, 0.1648], ["O", 0.313, 0.7743, 0.958], ["O", 0.0371, 0.9009, 0.8159], ["Ti", 0.2536, 0.7801, 0.5697], ["O", 0.6676, 0.04, 0.1146]]}, "structure_after_r2scan": {"lattice_angstrom": [[11.482, -0.25, 0.108], [-0.25, 11.446, 0.124], [0.108, 0.124, 11.606]], "sites_fractional": [["O", 0.0313, 0.4427, 0.1562], ["O", 0.1211, 0.3243, 0.3337], ["Si", 0.3561, 0.1116, 0.8039], ["O", 0.3013, 0.1293, 0.6761], ["O", 0.8531, 0.37, 0.3083], ["O", 0.8527, 0.4556, 0.9248], ["O", 0.1945, 0.2406, 0.0955], ["O", 0.7271, 0.0677, 0.4255], ["O", 0.4147, 0.1111, 0.1094], ["Ti", 0.1071, 0.684, 0.3384], ["O", 0.6215, 0.2471, 0.3638], ["Ti", 0.5035, 0.9865, 0.1309], ["O", 0.554, 0.0028, 0.3065], ["O", 0.6441, 0.7419, 0.0415], ["O", 0.9188, 0.2874, 0.7518], ["O", 0.2873, 0.543, 0.8462], ["O", 0.2618, 0.367, 0.52], ["O", 0.0766, 0.3669, 0.9209], ["Ti", 0.6396, 0.6497, 0.4282], ["O", 0.3977, 0.3757, 0.0711], ["O", 0.7755, 0.2165, 0.9408], ["O", 0.052, 0.5494, 0.7629], ["Ti", 0.5089, 0.4864, 0.0916], ["Ti", 0.35, 0.6844, 0.8125], ["Ti", 0.5702, 0.0896, 0.4326], ["Ti", 0.7992, 0.2432, 0.3828], ["O", 0.9309, 0.6254, 0.5963], ["O", 0.4289, 0.8384, 0.1832], ["Ti", 0.869, 0.2048, 0.6351], ["O", 0.3971, 0.7181, 0.6476], ["Ti", 0.6213, 0.0269, 0.7301], ["Ti", 0.2871, 0.0421, 0.5476], ["Ti", 0.7256, 0.0029, 0.2695], ["Si", 0.5782, 0.3795, 0.3281], ["Ti", 0.8094, 0.1355, 0.0661], ["O", 0.1618, 0.6327, 0.5711], ["O", 0.4952, 0.0915, 0.7951], ["O", 0.0206, 0.7746, 0.4339], ["O", 0.2819, 0.9992, 0.8607], ["Ti", 0.7183, 0.5027, 0.8625], ["O", 0.0976, 0.6229, 0.9929], ["O", 0.4642, 0.6433, 0.3798], ["Ti", 0.0683, 0.7322, 0.0954], ["Ti", 0.6534, 0.4294, 0.5861], ["O", 0.5085, 0.9147, 0.9931], ["O", 0.983, 0.084, 0.6479], ["O", 0.5118, 0.3505, 0.5908], ["Ti", 0.3971, 0.3055, 0.4965], ["Ti", 0.6597, 0.7772, 0.8805], ["O", 0.7952, 0.6988, 0.4383], ["Ti", 0.7558, 0.7201, 0.1591], ["O", 0.6969, 0.4184, 0.7377], ["O", 0.6296, 0.5826, 0.5815], ["Ti", 0.1919, 0.869, 0.8822], ["O", 0.7518, 0.1131, 0.7028], ["O", 0.5987, 0.4126, 0.1946], ["O", 0.0244, 0.5403, 0.3742], ["O", 0.8072, 0.1474, 0.2374], ["Ti", 0.0127, 0.9369, 0.6567], ["Ti", 0.4489, 0.7652, 0.0385], ["O", 0.7757, 0.8942, 0.8749], ["O", 0.0983, 0.8739, 0.0136], ["O", 0.6528, 0.675, 0.2675], ["O", 0.1875, 0.093, 0.4436], ["O", 0.1626, 0.914, 0.5934], ["O", 0.3373, 0.221, 0.8856], ["Ti", 0.0713, 0.1771, 0.3868], ["Ti", 0.5117, 0.8389, 0.6], ["O", 0.594, 0.4882, 0.9617], ["O", 0.4949, 0.7033, 0.8823], ["O", 0.649, 0.4698, 0.4087], ["O", 0.1906, 0.7347, 0.1997], ["O", 0.9409, 0.2476, 0.0652], ["Ti", 0.3566, 0.6835, 0.2925], ["O", 0.7672, 0.3021, 0.5399], ["Ti", 0.1303, 0.5116, 0.8884], ["Si", 0.9056, 0.7374, 0.5131], ["O", 0.222, 0.7716, 0.7595], ["Ti", 0.3398, 0.2326, 0.0413], ["O", 0.2398, 0.5628, 0.3422], ["Ti", 0.1542, 0.4482, 0.433], ["O", 0.3745, 0.9099, 0.5457], ["O", 0.2627, 0.7681, 0.4106], ["O", 0.8105, 0.5696, 0.1533], ["O", 0.5941, 0.8631, 0.7413], ["Ti", 0.924, 0.5108, 0.2412], ["O", 0.5937, 0.7983, 0.4848], ["O", 0.9041, 0.0218, 0.026], ["Ti", 0.9153, 0.3175, 0.9094], ["O", 0.9315, 0.1925, 0.4641], ["O", 0.0547, 0.4324, 0.5637], ["O", 0.8993, 0.7691, 0.0415], ["O", 0.9823, 0.6824, 0.228], ["O", 0.0365, 0.1405, 0.2476], ["O", 0.4283, 0.6201, 0.1337], ["O", 0.7876, 0.8711, 0.2356], ["Si", 0.0467, 0.5569, 0.6252], ["O", 0.5676, 0.0125, 0.5843], ["O", 0.4141, 0.1428, 0.471], ["Ti", 0.9201, 0.8927, 0.9453], ["O", 0.8928, 0.8504, 0.5963], ["O", 0.4395, 0.3723, 0.3582], ["O", 0.7343, 0.6586, 0.8252], ["Ti", 0.0626, 0.2846, 0.1612], ["O", 0.3068, 0.7714, 0.9554], ["O", 0.0316, 0.8983, 0.8123], ["Ti", 0.2534, 0.7731, 0.5692], ["O", 0.6645, 0.0374, 0.117]]}, "notes_on_the_results": {"why_null": "Values of dielectric_dependent_pbe0_with_vibrations that aren't known to be sound are left out."}, "run_times": ["r²SCAN and HSE06 on the channel's crystal in our DFT code (8 atoms): 120 s on 16 vCPUs (Intel Xeon).", "melt and quench of the insulator on the channel with PET-MAD, 10 runs (224 atoms): 777 to 1,998 s each on 16 vCPUs (AMD EPYC, Intel Xeon).", "r²SCAN relaxation of the stack in our DFT code, 10 runs (224 atoms): 154 to 647 s each on 16 vCPUs (AMD EPYC, Intel Xeon).", "melt, quench and vibrations of the glass with PET-MAD, on its energy's gradient, 6 runs (108 atoms): 4,303 to 5,772 s each on 4 vCPUs (AMD EPYC).", "r²SCAN relaxation of the glass in our DFT code, 6 runs (108 atoms): 199 to 371 s each on 16 vCPUs (AMD EPYC, Intel Xeon).", "levels of the glass in our DFT code, once with HSE06 and twice with dielectric-dependent PBE0, 6 runs (108 atoms): 349 to 1,099 s each on 16 vCPUs (AMD EPYC, Intel Xeon)."]}